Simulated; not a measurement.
{"formula": "BaIn", "space_group": "Cmcm", "property": "Seebeck coefficient against doping and temperature", "of": {"carriers": "electrons"}, "method": {"name": "Boltzmann equation at a constant relaxation time, on HSE06's bands with spin–orbit coupling, as our own script fitted them to its levels and r²SCAN's", "program": "The DFT code and BoltzTraP2 26.3.1", "known_error": "In our tests on five undoped semimetals at 300 K, it had the wrong sign in two, and missed the measured coefficients by 8 to 79 μV/K, while it gave another, Fe₂VAl, a false gap of about 1 eV. In later tests with the DFT code on ScAs and WSi₂, whose bands overlap by over 1 eV, it had the right signs, and missed their small coefficients by up to 7 μV/K. Our only test on a doped crystal whose bands overlap by over 0.1 eV in r²SCAN was Cu₃SbSe₄, which is really a semiconductor, and there it missed measured coefficients by up to 370 μV/K."}, "notes": ["Each mass is that of one parabolic band with as many electrons and the same conductivity or Seebeck coefficient. Those are of the electrons alone, and count the undoped crystal's own among them.", "The values without an axis are for grains of all orientations side by side.", "While one sign of carrier conducts, the coefficient depends on how the relaxation time changes with energy, and not on its length. The second set of values has scattering in proportion to the density of states, which in doped crystals missed measurements by more, nearly always falling short, and sometimes had the wrong sign. Among undoped semimetals it had the measured sign in CoSi, NbP, NbAs, TaAs and ScAs, but on r²SCAN's bands not in Fe₂VAl.", "Doping only moves the Fermi level in the static crystal's bands, which is crude at 10²¹ per cm³. Phonon drag and polarons are left out, and whether the crystal can be so doped or so heated isn't calculated."], "caution": "Some of these results are doubtful; see the notes after them.", "values": {"net_doping_per_cm3": [1e+18, 1e+19, 1e+20, 1e+21], "seebeck_coefficient_microvolt_per_K": {"300 K": [3, 3, 2, -15], "600 K": [-2, -2, -4, -24], "900 K": [-10, -10, -11, -28]}, "seebeck_coefficient_with_scattering_by_density_of_states_microvolt_per_K": {"300 K": [-10, -9, -5, 23], "600 K": [5, 5, 6, 24], "900 K": [14, 14, 15, 24]}, "seebeck_coefficient_by_axis_microvolt_per_K": {"a": {"300 K": [1, 1, -1, -30], "600 K": [-17, -17, -19, -48], "900 K": [-34, -34, -37, -57]}, "b": {"300 K": [9, 9, 8, 2], "600 K": [13, 13, 12, 2], "900 K": [13, 13, 12, 3]}, "c": {"300 K": [0, 0, -1, -13], "600 K": [-3, -4, -5, -22], "900 K": [-10, -10, -11, -24]}}, "conductivity_over_relaxation_time_1e18_per_ohm_m_s": {"300 K": [86, 86, 86, 95], "600 K": [89, 89, 89, 98], "900 K": [92, 92, 92, 100]}, "conductivity_over_relaxation_time_by_axis_1e18_per_ohm_m_s": {"a": {"300 K": [70, 70, 70, 92], "600 K": [73, 73, 74, 95], "900 K": [77, 77, 79, 99]}, "b": {"300 K": [81, 81, 80, 72], "600 K": [82, 82, 81, 75], "900 K": [84, 84, 83, 79]}, "c": {"300 K": [110, 110, 110, 120], "600 K": [110, 110, 110, 120], "900 K": [110, 110, 120, 130]}}, "undoped_seebeck_coefficient_microvolt_per_K": {"300 K": 3, "600 K": -2, "900 K": -10}, "undoped_seebeck_coefficient_with_scattering_by_density_of_states_microvolt_per_K": {"300 K": -10, "600 K": 5, "900 K": 14}, "undoped_seebeck_coefficient_by_axis_microvolt_per_K": {"a": {"300 K": 1, "600 K": -17, "900 K": -34}, "b": {"300 K": 9, "600 K": 13, "900 K": 13}, "c": {"300 K": 0, "600 K": -3, "900 K": -10}}, "undoped_conductivity_over_relaxation_time_1e18_per_ohm_m_s": {"300 K": 86, "600 K": 89, "900 K": 92}, "undoped_conductivity_over_relaxation_time_by_axis_1e18_per_ohm_m_s": {"a": {"300 K": 70, "600 K": 73, "900 K": 77}, "b": {"300 K": 81, "600 K": 82, "900 K": 84}, "c": {"300 K": 110, "600 K": 110, "900 K": 110}}, "undoped_carriers_of_each_sign_per_cm3": {"300 K": 4.5e+20, "600 K": 5.2e+20, "900 K": 6.3e+20}, "fermi_level_above_the_conduction_band_bottom_eV": {"300 K": [0.89, 0.89, 0.9, 1.03], "600 K": [0.89, 0.89, 0.9, 1.02], "900 K": [0.88, 0.88, 0.9, 1.0]}, "conductivity_mass_in_electron_masses": {"300 K": [0.29, 0.29, 0.29, 0.38], "600 K": [0.31, 0.31, 0.32, 0.41], "900 K": [0.35, 0.35, 0.36, 0.45]}, "seebeck_mass_in_electron_masses": {"300 K": [0.54, 0.55, 0.59, 1.1], "600 K": [0.59, 0.59, 0.63, 1.0], "900 K": [0.64, 0.64, 0.67, 0.95]}, "highest_power_factor_over_relaxation_time_1e10_W_per_m_K2_s": {"300 K": 2.1, "600 K": 5.8, "900 K": 8.0}, "doping_at_that_power_factor_per_cm3": {"300 K": 1e+21, "600 K": 1e+21, "900 K": 1e+21}, "seebeck_coefficient_at_that_power_factor_microvolt_per_K": {"300 K": -15, "600 K": -24, "900 K": -28}, "overlap_of_these_bands_eV": 1.19}, "structure": {"cell": {"a": 8.243, "b": 12.696, "c": 5.579}, "sites": [["Ba", "4c", 0, 0.1263, 0.25], ["Ba", "4c", 0, 0.678, 0.25], ["In", "8g", 0.198, 0.4233, 0.25]], "relaxed_in": "r²SCAN", "starting_structure": "a calculated one from the Materials Project"}, "ground_state": {"method": "r²SCAN", "program": "dft", "energy_above_hull_meV_per_atom": 0, "magnetic_order": "none"}, "notes_on_the_results": {"notes": ["The bands are r²SCAN's, corrected by a fit to HSE06's own levels at 50 k-points. Near the edges the fit misses a point that is left out of it by about 12 meV, on average.", "The bands have an overlap of 1.19 eV, against an overlap of 1.05 eV in r²SCAN with spin–orbit coupling. A narrow gap or an overlap can change much with the method, and these results with it. HSE06 was made self-consistent on a thin k-mesh, which can widen a narrow gap by about 0.05 eV.", "Within 0.3 eV of their bottom, the conduction bands have minima at the zone-boundary point k = (0, 1, 0) (one valley). Here k is in the reciprocal axes of the conventional cell. Valleys with a barrier of under 15 meV between them count as one.", "BoltzTraP2 interpolated the bands from 755 k-points that symmetry leaves distinct, and misses further points in and around the overlap by about 9 meV.", "If the real crystal has a gap, even HSE06 may leave it too narrow or closed, since the structure was relaxed without one, which can move the bonds that set it.", "The undoped crystal's own electrons and holes change the coefficient by 10 μV/K or more up to 10²¹ per cm³ at 300 K, up to 10²¹ at 600 K and up to 10²¹ at 900 K, and the second set's often at heavier doping and lower temperature too. Those values, of which some even have their sign reversed, hang on the overlap, and on giving electrons and holes the same relaxation time.", "The undoped values hang on the overlap, and the coefficient above all on the assumption that electrons and holes have the same relaxation time. At 300, 600 and 900 K the two sets disagree even in its sign, so the bands alone don't settle it.", "The highest power factor is sought among the dopings of 10¹⁷ to 10²¹ per cm³ that give the coefficient the carriers' own sign, and leave the Fermi level within 0.5 eV of the overlap. At 300, 600 and 900 K it is still rising at one of those limits. At 300, 600 and 900 K its coefficient is under 100 μV/K in size, so the carriers' own conduction of heat would leave a poor thermoelectric."]}, "run_times": {"this_property": ["r²SCAN+SOC single point with band energies, 11 runs (8 atoms, 192 k-points): from 17 s (bands at 4 k-points) to 65 s (bands at 129 k-points) on 16 vCPUs, summing to 8.2 min.", "Gaussian-process model of a hybrid's correction to the bands, 4 runs: 2 s each on 4 vCPUs (AMD EPYC), summing to 8 s.", "HSE06+SOC single point with band energies, 3 runs (8 atoms, 3×3×3 k-mesh, light settings): from 11 min (bands at 12 k-points) to 17 min (bands at 18 k-points) on 16 vCPUs (AMD EPYC), summing to 39 min.", "BoltzTraP2, band interpolation and Boltzmann transport (8 atoms, 13 bands, 755 irreducible k-points): 32 s on 4 vCPUs (AMD EPYC).", "BoltzTraP2, band interpolation and search for valleys (8 atoms, 13 bands, 755 irreducible k-points): 24 s on 4 vCPUs (AMD EPYC).", "Together these used 13 vCPU-hours."]}}